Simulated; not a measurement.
{"formula": "YH3", "space_group": "P-3c1", "property": "phonon spectrum", "method": {"name": "harmonic phonons by finite displacements in r²SCAN", "program": "Our DFT code for the forces and phonopy 4.13 for the interpolation, with our own scripts for the force constants and sums", "known_error": "In our tests of r²SCAN, 11 of 136 crystals with a measured structure had an imaginary mode, and in 7 crystals whose lowest mode was at 20i to 73i cm⁻¹, VASP's lay within 9 cm⁻¹ of it."}, "notes": ["The force constants are from frozen waves at 4 distinct wavevectors, on a superlattice that is at least 12 Å across. The softest waves were calculated again with more k-points.", "The electrons are smeared by 0.15 eV, which weakens any anomaly that comes from the Fermi surface.", "The zone's boundary is listed only where a wave doubles the cell.", "In a metal an imaginary mode can depend on the functional: in our test on a compound without moments, one of about 70i cm⁻¹ in r²SCAN was a real 75 in PBEsol.", "The k-points can move a metal's low modes far: in our tests a denser mesh raised one by half in one metal, and made a large imaginary one real in another.", "The dispersion's lines are in the reciprocal axes of the conventional cell, and run from Γ up to the wave that doubles the primitive cell. A point with * is interpolated, which is least sure for the lowest branches, and can make a real mode imaginary.", "A negative frequency is an imaginary one."], "caution": "Some of these results are doubtful; see the notes after them.", "structure": {"cell": {"a": 6.333, "c": 6.608}, "sites": [["Y", "6f", 0.3374, 0, 0.25], ["H", "2a", 0, 0, 0.25], ["H", "4d", "1/3", "2/3", 0.1887], ["H", "12g", 0.0315, 0.3526, 0.9091]], "relaxed_in": "r²SCAN", "starting_structure": "a measured one, of the deuterated compound, from the Crystallography Open Database"}, "values": {"has_imaginary_modes": true, "most_imaginary_frequency_cm-1": -183, "most_imaginary_at": "Γ", "highest_frequency_cm-1": 1414, "optical_frequencies_at_gamma_cm-1": [-183, -154, 102, 102, 105, 154, 154, 157, 157, 188, 190, 192, 192, 200, 200, 254, 290, 322, 568, 593, 610, 614, 614, 640, 689, 689, 707, 707, 728, 762, 762, 786, 799, 871, 881, 881, 892, 892, 927, 927, 994, 994, 1014, 1023, 1027, 1027, 1033, 1037, 1071, 1071, 1106, 1240, 1240, 1243, 1243, 1283, 1293, 1293, 1296, 1299, 1299, 1310, 1310, 1317, 1317, 1378, 1378, 1379, 1379], "frequencies_at_zone_boundary_cm-1": {"A": [-142, -142, 71, 71, 71, 71, 139, 139, 140, 140, 140, 140, 180, 180, 207, 207, 207, 207, 261, 261, 504, 504, 647, 647, 647, 647, 663, 663, 714, 714, 739, 739, 739, 739, 750, 750, 909, 909, 909, 909, 963, 963, 963, 963, 1008, 1008, 1032, 1032, 1127, 1127, 1127, 1127, 1187, 1187, 1187, 1187, 1191, 1191, 1267, 1267, 1296, 1296, 1296, 1296, 1315, 1315, 1315, 1315, 1375, 1375, 1375, 1375], "M": [90, 98, 104, 113, 120, 131, 132, 136, 137, 173, 176, 178, 179, 181, 183, 184, 216, 234, 338, 380, 480, 520, 587, 596, 609, 631, 665, 710, 719, 724, 743, 744, 754, 787, 795, 833, 852, 888, 897, 935, 945, 969, 979, 982, 1002, 1015, 1021, 1025, 1036, 1043, 1051, 1091, 1102, 1110, 1227, 1238, 1242, 1258, 1272, 1274, 1286, 1289, 1301, 1302, 1303, 1308, 1361, 1373, 1379, 1388, 1393, 1405], "L": [112, 112, 122, 122, 131, 131, 136, 136, 138, 138, 151, 151, 189, 189, 189, 189, 230, 230, 389, 389, 524, 524, 551, 551, 660, 660, 676, 676, 690, 690, 763, 763, 793, 793, 800, 800, 937, 937, 951, 951, 964, 964, 966, 966, 993, 993, 1005, 1005, 1144, 1144, 1151, 1151, 1161, 1161, 1192, 1192, 1199, 1199, 1201, 1201, 1288, 1288, 1301, 1301, 1306, 1306, 1366, 1366, 1383, 1383, 1388, 1388]}, "dispersion_cm-1": {"(ζ, 0, 0)": {"ζ = 0": [-183, -154, 0, 0, 0, 102, 102, 105, 154, 154, 157, 157, 188, 190, 192, 192, 200, 200, 254, 290, 322, 568, 593, 610, 614, 614, 640, 689, 689, 707, 707, 728, 762, 762, 786, 799, 871, 881, 881, 892, 892, 927, 927, 994, 994, 1014, 1023, 1027, 1027, 1033, 1037, 1071, 1071, 1106, 1240, 1240, 1243, 1243, 1283, 1293, 1293, 1296, 1299, 1299, 1310, 1310, 1317, 1317, 1378, 1378, 1379, 1379], "ζ = 1/4*": [48, 62, 71, 101, 101, 116, 123, 132, 137, 140, 156, 172, 173, 180, 195, 198, 207, 216, 280, 341, 359, 572, 586, 597, 621, 638, 647, 690, 702, 723, 728, 743, 768, 784, 789, 794, 858, 886, 894, 911, 930, 941, 954, 994, 999, 1009, 1017, 1022, 1031, 1037, 1041, 1080, 1086, 1108, 1226, 1234, 1254, 1260, 1266, 1278, 1290, 1293, 1295, 1300, 1312, 1314, 1334, 1339, 1376, 1376, 1393, 1408], "ζ = 1/2": [90, 98, 104, 113, 120, 131, 132, 136, 137, 173, 176, 178, 179, 181, 183, 184, 216, 234, 338, 380, 480, 520, 587, 596, 609, 631, 665, 710, 719, 724, 743, 744, 754, 787, 795, 833, 852, 888, 897, 935, 945, 969, 979, 982, 1002, 1015, 1021, 1025, 1036, 1043, 1051, 1091, 1102, 1110, 1227, 1238, 1242, 1258, 1272, 1274, 1286, 1289, 1301, 1302, 1303, 1308, 1361, 1373, 1379, 1388, 1393, 1405]}, "(ζ, ζ, 0)": {"ζ = 0": [-183, -154, 0, 0, 0, 102, 102, 105, 154, 154, 157, 157, 188, 190, 192, 192, 200, 200, 254, 290, 322, 568, 593, 610, 614, 614, 640, 689, 689, 707, 707, 728, 762, 762, 786, 799, 871, 881, 881, 892, 892, 927, 927, 994, 994, 1014, 1023, 1027, 1027, 1033, 1037, 1071, 1071, 1106, 1240, 1240, 1243, 1243, 1283, 1293, 1293, 1296, 1299, 1299, 1310, 1310, 1317, 1317, 1378, 1378, 1379, 1379], "ζ = 1/3*": [103, 103, 106, 114, 122, 122, 126, 129, 129, 177, 177, 180, 187, 188, 188, 209, 209, 211, 355, 429, 491, 491, 603, 603, 630, 630, 645, 704, 712, 712, 734, 734, 786, 786, 837, 837, 849, 894, 894, 951, 951, 954, 969, 969, 1000, 1023, 1024, 1024, 1034, 1043, 1043, 1089, 1115, 1115, 1233, 1233, 1240, 1266, 1273, 1273, 1285, 1296, 1296, 1302, 1310, 1310, 1358, 1380, 1380, 1383, 1402, 1402], "ζ = 1/2": [90, 98, 104, 113, 120, 131, 132, 136, 137, 173, 176, 178, 179, 181, 183, 184, 216, 234, 338, 380, 480, 520, 587, 596, 609, 631, 665, 710, 719, 724, 743, 744, 754, 787, 795, 833, 852, 888, 897, 935, 945, 969, 979, 982, 1002, 1015, 1021, 1025, 1036, 1043, 1051, 1091, 1102, 1110, 1227, 1238, 1242, 1258, 1272, 1274, 1286, 1289, 1301, 1302, 1303, 1308, 1361, 1373, 1379, 1388, 1393, 1405]}, "(0, 0, ζ)": {"ζ = 0": [-183, -154, 0, 0, 0, 102, 102, 105, 154, 154, 157, 157, 188, 190, 192, 192, 200, 200, 254, 290, 322, 568, 593, 610, 614, 614, 640, 689, 689, 707, 707, 728, 762, 762, 786, 799, 871, 881, 881, 892, 892, 927, 927, 994, 994, 1014, 1023, 1027, 1027, 1033, 1037, 1071, 1071, 1106, 1240, 1240, 1243, 1243, 1283, 1293, 1293, 1296, 1299, 1299, 1310, 1310, 1317, 1317, 1378, 1378, 1379, 1379], "ζ = 1/4*": [-156, -151, 39, 39, 84, 94, 94, 142, 146, 146, 147, 147, 180, 186, 200, 200, 204, 204, 255, 272, 410, 545, 625, 625, 627, 637, 667, 671, 671, 721, 721, 722, 755, 755, 756, 803, 893, 893, 913, 913, 930, 930, 958, 984, 984, 1019, 1020, 1039, 1064, 1064, 1076, 1092, 1092, 1133, 1220, 1220, 1226, 1226, 1272, 1294, 1294, 1298, 1298, 1312, 1312, 1313, 1317, 1317, 1376, 1376, 1377, 1377], "ζ = 1/2": [-142, -142, 71, 71, 71, 71, 139, 139, 140, 140, 140, 140, 180, 180, 207, 207, 207, 207, 261, 261, 504, 504, 647, 647, 647, 647, 663, 663, 714, 714, 739, 739, 739, 739, 750, 750, 909, 909, 909, 909, 963, 963, 963, 963, 1008, 1008, 1032, 1032, 1127, 1127, 1127, 1127, 1187, 1187, 1187, 1187, 1191, 1191, 1267, 1267, 1296, 1296, 1296, 1296, 1315, 1315, 1315, 1315, 1375, 1375, 1375, 1375]}}, "density_of_states": {"bin_width_cm-1": 100, "percent_of_modes": [3, 18, 5, 2, 1, 4, 7, 9, 3, 11, 7, 6, 12, 11, 1], "percent_imaginary": 0.4}, "mean_frequency_cm-1": null, "zero_point_energy_meV_per_atom": null, "vibrational_entropy_J_per_K_mol_atoms": null, "isochoric_heat_capacity_J_per_K_mol_atoms": null}, "ground_state": {"method": "r²SCAN", "program": "our DFT code", "energy_above_hull_meV_per_atom": 0, "magnetic_order": "none"}, "notes_on_the_results": {"notes": ["There are imaginary modes at 2 of the 4 wavevectors that were calculated. The lowest calculated mode is 183i cm⁻¹ at Γ. It has 60% of its kinetic energy on H and 40% on Y, and moves the atoms mostly perpendicular to c. H moves furthest. So the crystal, as calculated, would distort at 0 K, unless zero-point motion prevents it. Heat can make such a structure stable, which harmonic phonons can't show.", "The sums over the modes don't count as values, since they need every mode to be real. With every imaginary mode, which is 0.4% of all, taken as a real one of the same size, the sums over the zone give a mean frequency of 776 cm⁻¹, a zero-point energy of 144.2 meV per atom, and at 298 K an entropy of 10.5 and a heat capacity of 10.6 J/(K·mol of atoms). The lowest gap in the spectrum runs from 234 to 254 cm⁻¹.", "It's calculated as a metal, without LO–TO splitting, so if the real crystal has a gap, the top of each band of modes may be too low.", "The remaining notes are on the crystal's structure and ground state.", "In r²SCAN, a gap as narrow as this crystal's is often half the real one, or less."]}, "run_times": {"this_property": ["Our DFT code, r²SCAN single point (24 atoms, 6×6×6 k-mesh): 19 s on 4 vCPUs (AMD EPYC).", "Our DFT code, r²SCAN single point, 78 runs: from 11 s (24 atoms, 6×6×6 k-mesh) to 77 s (48 atoms, 256 k-points) on 16 vCPUs (AMD EPYC), summing to 38 min.", "phonopy, phonon spectrum and thermal properties from given force constants (24 atoms): 3 s on 4 vCPUs (Intel Xeon).", "phonopy, phonon density of states from given force constants (24 atoms): 2 s on 4 vCPUs (Intel Xeon).", "phonopy, phonon dispersion from given force constants (24 atoms): 1 s on 4 vCPUs (Intel Xeon).", "Together these used 10 vCPU-hours."]}}